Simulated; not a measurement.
{"formula": "SrAg2ZnSn", "space_group": "Imm2", "property": "plasma frequency and Fermi velocity", "method": {"name": "r²SCAN", "program": "The DFT code and BoltzTraP2 26.3.1", "known_error": "In our tests on 28 metals, its plasma frequencies missed the measured ones by 13% in the median and were mostly too high, most of all in the magnets Fe and FeSn, at 1.7 and 2.6 times the measured."}, "notes": ["BoltzTraP2 interpolated the bands from 724 irreducible k-points. The sums over the Fermi surface are at 300 K, without spin–orbit coupling. The plasma frequency is Drude's, unscreened. All electrons are taken to have one mean free path λ, which isn't calculated. Correlations that make electrons heavier are left out."], "structure": {"cell": {"a": 4.504, "b": 4.608, "c": 11.285}, "sites": [["Sr", "2a", 0, 0, 0], ["Ag", "2a", 0, 0, 0.3906], ["Ag", "2b", 0, 0.5, 0.7369], ["Zn", "2a", 0, 0, 0.6171], ["Sn", "2b", 0, 0.5, 0.2496]], "relaxed_in": "r²SCAN", "starting_structure": "a calculated one from the Alexandria database"}, "values": {"plasma_frequency_eV": 4.88, "rms_fermi_velocity_1e5_m_per_s": 8.37, "resistivity_times_mean_free_path_1e-16_ohm_m2": 18.1, "lowest_plasma_frequency_eV": 4.37, "highest_plasma_frequency_eV": 5.25, "resistivity_times_mean_free_path_along_best_axis_1e-16_ohm_m2": 15.8, "resistivity_times_mean_free_path_along_worst_axis_1e-16_ohm_m2": 22.4}, "ground_state": {"method": "r²SCAN", "program": "dft", "energy_above_hull_meV_per_atom": 73, "magnetic_order": "none"}, "notes_on_the_results": {"notes": ["The plasma frequency is 5.25 eV along b, 4.99 along a and 4.37 along c, with a root mean square of 4.88. On their own k-mesh, these sums have 0.30 states per eV and atom at the Fermi level.", "The resistivity times λ is 15.8 × 10⁻¹⁶ Ω m² along b, 17.2 along a and 22.4 along c, with a harmonic mean of 18.1."]}, "run_times": {"this_property": ["r²SCAN single point with band energies, 4 runs (5 atoms, 432 k-points): from 14 s (bands at 110 k-points) to 56 s (bands at 320 k-points) on 4 vCPUs, summing to 2.0 min.", "r²SCAN single point with band energies (5 atoms, 432 k-points, bands at 724 k-points): 12 s on 16 vCPUs (AMD EPYC).", "BoltzTraP2, band interpolation and Boltzmann transport, 3 runs (5 atoms, 4 bands): from 9 s (308 irreducible k-points) to 11 s (724 irreducible k-points) on 4 vCPUs (AMD EPYC), summing to 30 s.", "Together these used 13 vCPU-minutes."]}}